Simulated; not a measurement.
{"formula": "YIn4Cl7", "space_group": "C2/m", "property": "Bader charges", "method": {"name": "r²SCAN+rVV10, with Bader's analysis of the density", "program": "our DFT code", "known_error": "In our tests on over 100 crystals, our DFT code's and VASP's mean charges of an element differed by 0.01 e in the median, and by about 0.3 e at most, in perchlorates, where our DFT code's match a calculation with all the electrons."}, "notes": ["Sites are numbered by element in the order of the structure's list, and are given only where an element's atoms differ by 0.05 e or more.", "A Bader charge is not an oxidation state: in a salt it's usually smaller, and in an alloy it also counts how the atoms share the space.", "Our own script averages the atoms' charges, and gives any maximum of the density on a bond between two like atoms of a non-metal or metalloid to those atoms.", "The remaining notes are on the crystal's structure and ground state.", "The gap of a halide in r²SCAN+rVV10 is typically 25 to 35% too narrow, by our tests."], "values": {"mean_charges_e": {"Y": 2.17, "In": 0.78, "Cl": -0.76}, "charges_of_unlike_sites_e": {"Cl1": -0.78, "Cl2": -0.77, "Cl3": -0.78, "Cl4": -0.72}, "mean_basin_volumes_Å3": {"Y": 13.7, "In": 30.3, "Cl": 31.2}}, "structure": {"cell": {"a": 19.563, "b": 5.248, "c": 7.168, "beta": 106.15}, "sites": [["Y", "2a", 0, 0, 0], ["In", "4i", 0.2972, 0, 0.7782], ["In", "4i", 0.4171, 0, 0.3692], ["Cl", "2b", 0, 0.5, 0], ["Cl", "4i", 0.0807, 0, 0.3574], ["Cl", "4i", 0.1178, 0, 0.8879], ["Cl", "4i", 0.2756, 0, 0.3586]], "relaxed_in": "r²SCAN+rVV10", "starting_structure": "a calculated one from the Alexandria database"}, "ground_state": {"method": "r²SCAN+rVV10", "program": "our DFT code", "energy_above_hull_meV_per_atom": 50, "magnetic_order": "none"}, "run_times": {"this_property": ["Our DFT code, r²SCAN+rVV10 single point with Bader charges (12 atoms, 120 k-points): 15 s on 16 vCPUs (Intel Xeon)."]}}